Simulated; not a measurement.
{"formula": "CaNi4Zn", "space_group": "F-43m", "property": "relaxed structure and formation energy", "method": {"name": "r²SCAN", "program": "dft", "known_error": "On magnetic metals in our tests, it missed measured formation enthalpies by 0.08 eV per atom and volumes by 2% on average. Its competing phases and elements may have used any of our builds. Put on one zero, their energies agreed within 0.13 meV per atom in nine of ten, but about one magnetic run in fifty ended in another state."}, "notes": ["A learned potential took the relaxation's first steps, and DFT finished it. No distortion of lower symmetry was looked for, except any that an order of spins or orbitals brings, so the crystal may be unstable against one.", "The hull is built from a list of measured and predicted phases of these elements, in the same method. Most of those were relaxed by a learned potential and then loosely by DFT, which in a few left the potential's cell as it was.", "In our tests the cohesive energies of 22 transition metals missed by 0.4 eV per atom on average, and a compound carries its elements' errors in proportion.", "The states at the Fermi level are averaged over about 0.1 eV.", "The formation energy is relative to fcc Ca, ferromagnetic fcc Ni and hcp Zn."], "caution": "Some of these results are doubtful; see the notes after them.", "structure": {"cell": {"a": 6.848}, "sites": [["Ca", "4a", 0, 0, 0], ["Ni", "16e", 0.624, 0.624, 0.624], ["Zn", "4c", 0.25, 0.25, 0.25]], "relaxed_in": "r²SCAN", "before_relaxation": {"source": "a calculated one from the Alexandria database", "space_group": "F-43m", "cell": {"a": 6.932}, "sites": [["Ca", "4a", 0, 0, 0], ["Ni", "16e", 0.6241, 0.6241, 0.6241], ["Zn", "4c", 0.25, 0.25, 0.25]]}}, "values": {"formation_energy_eV_per_atom": -0.096, "energy_above_hull_meV_per_atom": 70, "cohesive_energy_eV_per_atom": 3.79, "band_gap_eV": 0.0, "states_at_fermi_level_per_eV_per_atom": 1.0, "unenhanced_sommerfeld_coefficient_mJ_per_K2_per_mol_of_atoms": 2.37, "density_g_per_cm3": 7.04, "volume_Å3_per_atom": 13.38, "magnetic_order": "ferromagnetic", "kind_of_order_is_decided_in_this_method": true, "net_moment_μB_per_formula_unit": 1.49, "dimensions_of_bonding": 3, "is_polar": false, "nearest_neighbours_Å": {"Ni–Ni": 2.4, "Ca–Ni": 2.84, "Ni–Zn": 2.84}, "neighbours": {"Ca": "12 Ni at 2.84 Å and 4 Zn at 2.97 Å", "Ni": "6 Ni (3 at 2.40 and 3 at 2.44 Å), 3 Zn at 2.84 Å and 3 Ca at 2.84 Å [icosahedron]", "Zn": "12 Ni at 2.84 Å and 4 Ca at 2.97 Å"}, "lowest_mixture_of_other_formulas": [{"formula": "CaNi3Zn2", "space_group": "P6/mmm", "share_of_atoms": 0.5, "formation_energy_eV_per_atom": -0.251, "structure_is_from": "OQMD"}, {"formula": "Ca2Ni7", "space_group": "R-3m", "share_of_atoms": 0.375, "formation_energy_eV_per_atom": -0.105, "structure_is_from": "the Materials Project"}, {"formula": "Ni", "share_of_atoms": 0.125}], "energy_above_that_mixture_meV_per_atom": 69}, "notes_on_the_results": {"notes": ["The crystal lies 70 meV per atom above another structure of this formula, one built by analogy with a form of LaNi₄Zn, in space group P-6m2. That structure has a formation energy of −0.166 eV per atom and 13.9 Å³ per atom, and is listed with 6 atoms in its primitive cell. On its own mesh of k-points, that structure's gap is zero in r²SCAN.", "The relaxed crystal is itself among the listed phases, one built by analogy with a form of CaMgNi₄.", "DFT often gives a metal weak moments that the real one lacks, so this one's may not be real."]}, "run_times": {"relaxation_and_ground_state": ["The learned potential PET-OMat, first guess at the structure, which DFT may not use (6 atoms): 8 s on 4 vCPUs (Intel Xeon).", "r²SCAN single point, 12 runs: from 5 s (6 atoms, 432 k-points, light settings) to 54 s (12 atoms, 256 k-points, spin-polarised, light settings) on 4 vCPUs (Intel Xeon), summing to 4.5 min.", "r²SCAN relaxation (6 atoms, 8×8×8 k-mesh, spin-polarised, 5 steps): 28 s on 4 vCPUs (Intel Xeon).", "r²SCAN single point with band energies (6 atoms, 10×10×10 k-mesh, bands at 108 k-points, spin-polarised): 76 s on 4 vCPUs (Intel Xeon).", "Together these used 26 vCPU-minutes."]}}